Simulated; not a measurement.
{"formula": "Nd3Si2S8Br", "space_group": "C2/c", "property": "surface energy and band edges", "of": {"face": "(0 0 1)", "termination": "Si, with S at 0.20 Å beneath it as cut"}, "method": {"name": "r²SCAN on a slab, with HSE06 for the band edges that are marked so", "program": "our DFT code", "known_error": "In our tests on ten faces, ionisation energies were on average 0.4 eV off in HSE06 and 0.8 in r²SCAN, and up to 1.1 and 1.7 too low (MgO), and seven faces' affinities 0.3 and 0.4 eV off on average, and up to 0.9 and 1.2; the surface energy is untested."}, "notes": ["The band edges are the crystal's own, and leave out the face's states in the gap.", "The cut breaks 6.6 Nd–S (3.03 to 3.32 Å) and 3.3 Si–S (2.11 Å) bonds per nm², for the two new faces together.", "The band edges leave out the 4f levels of Nd, which may really lie in the gap and set the ionisation energy or the affinity.", "The slab is bare and stoichiometric. A learned potential (PET-OMat) chose its cut and starting positions, from which r²SCAN relaxed it, with its middle held. A reconstruction may have been missed.", "The remaining notes are on the crystal's structure and ground state.", "Nd is calculated as trivalent, with its 4f electrons held in the core, so their moment and levels are left out. Its PAW file is pslibrary's, regenerated with an added f projector that was set by agreement with VASP.", "The gap in r²SCAN is usually too narrow, but the 4f levels that are left out, above all Pr's and Tb's, can really lie inside a wide gap, and make the real one narrower still."], "structure": {"cell": {"a": 15.751, "b": 7.724, "c": 10.954, "beta": 97.38}, "sites": [["Nd", "4e", 0, 0.1098, 0.25], ["Nd", "8f", 0.1959, 0.3782, 0.6844], ["Si", "8f", 0.1599, 0.0343, 0.0299], ["S", "8f", 0.0666, 0.1566, 0.5485], ["S", "8f", 0.1454, 0.2485, 0.1446], ["S", "8f", 0.1483, 0.0944, 0.8403], ["S", "8f", 0.2165, 0.4289, 0.4151], ["Br", "4e", 0, 0.5053, 0.25]], "relaxed_in": "r²SCAN", "starting_structure": "a measured one from the Crystallography Open Database", "slab": {"atoms": 56, "thickness_A": 21.7, "surface_cell": {"a": 7.72, "b": 8.77, "gamma": 116.1}}}, "values": {"surface_energy_J_per_m2": 0.58, "ionisation_energy_eV": 6.4, "electron_affinity_eV": 3.3, "ionisation_energy_hse06_eV": 6.78, "electron_affinity_hse06_eV": 3.11, "gap_at_face_eV": 2.79, "filled_surface_states_above_valence_top_eV": 0.13, "empty_surface_states_below_conduction_bottom_eV": 0.18, "tensile_surface_stress_averaged_over_directions_N_per_m": 0.9, "outer_atoms_move_out_from_slab_middle_A": {"Si": -0.33}}, "ground_state": {"method": "r²SCAN", "program": "our DFT code", "energy_above_hull_meV_per_atom": 0, "magnetic_order_without_4f_moments": "none"}, "run_times": {"this_property": ["The learned potential PET-OMat, first guess at the structure, which DFT may not use (28 atoms): 10 s on 4 vCPUs (AMD EPYC).", "The learned potential PET-OMat, screening and relaxations of candidate slabs, 3 runs (at most 128 atoms): from 51 s (1 face) to 13 min (14 faces) on 16 vCPUs (AMD EPYC), summing to 18 min.", "Our DFT code, r²SCAN relaxation in a fixed cell, 6 runs (cell with vacuum): from 21 s (28 atoms, 6 k-points, 6 steps) to 72 s (84 atoms, 4 k-points, 7 steps) on 16 vCPUs, summing to 4.2 min.", "Our DFT code, r²SCAN single point, 8 runs (cell with vacuum): from 9 s (28 atoms, 9 k-points) to 46 s (84 atoms, 6 k-points) on 16 vCPUs, summing to 3.0 min.", "Our DFT code, r²SCAN single point, 4 runs (28 atoms): from 35 s (3×3×3 k-mesh) to 44 s (24 k-points) on 4 vCPUs (Intel Xeon), summing to 2.7 min.", "Our DFT code, r²SCAN single point with band energies, 3 runs (cell with vacuum): from 41 s (56 atoms, 9 k-points, bands at 20 k-points) to 1.8 min (84 atoms, 6 k-points, bands at 17 k-points) on 16 vCPUs (AMD EPYC), summing to 4.1 min.", "Our DFT code, r²SCAN single point with band energies (28 atoms, 15 k-points, bands at 1 k-point): 20 s on 4 vCPUs (Intel Xeon).", "Our DFT code, HSE06 single point with band energies (28 atoms, 15 k-points, bands at 4 k-points): 4.2 min on 32 vCPUs (AMD EPYC).", "Our DFT code, HSE06 single point, 2 runs (cell with vacuum): 3.6 min (28 atoms, 4 k-points) and 5.9 min (56 atoms, 2 k-points) on 16 vCPUs (AMD EPYC).", "Our DFT code, HSE06 single point (56 atoms, 4 k-points, cell with vacuum): 27 min on 32 vCPUs (Intel Xeon).", "Together these used 27 vCPU-hours.", "These runs were for 3 cuts of its faces together."]}}